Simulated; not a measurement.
{"material": "amorphous Sc₀.₈Y₀.₂O₁.₅ on SiGe₃", "family": "amorphous insulators on silicon, germanium and other cubic channels", "design": {"channel": "SiGe3", "host": "Sc", "guest": "Y", "share": 0.2, "nitrogen": 0}, "what": "one periodic stack of amorphous Sc₀.₈Y₀.₂O₁.₅ and SiGe₃(001), with two interfaces", "formula": "Sc40Y10Ge64O91Si24", "method": "A stack is periodic, with two abrupt interfaces on SiGe₃(001), and has no native oxide, interlayer, hydrogen or fixed charge. The insulator has just enough extra anions to take the electrons of the faces' cut bonds. The channel is an unstrained, ordered cell of eight atoms, and not a random alloy. The insulator was melted and quenched between the faces by the learned potential PET-MAD, with every mass set to 25 u, under restraints that keep the channel whole, its back bonds free of anions, the anions apart and the film unpolarised. Then r²SCAN relaxed it for up to about eight steps at one k-point, with the channel's inner planes held, and lined up the two sides by the potentials at their atoms. The insulator's edges are medians over 6 cells of the glass alone, which PET-MAD quenched and r²SCAN relaxed. They are from PBE0 with 1/ε∞ of exact exchange, in one snapshot of PET-MAD's zero-point and 300 K vibrations. The channel's edges are HSE06's at r²SCAN's lattice, with the valence edge raised as spin–orbit coupling raises r²SCAN's. The code is our DFT code, but for the channel's lattice and spin–orbit shift and the glass's ε∞, which are VASP's.", "check_against_measurements": {"summary": "This method failed its check, against internal photoemission from one group on 12 channels and photoemission from seven groups on silicon. Between channels, a change in the insulator's conduction edge over the channel's valence edge was 0.68 eV off (root mean square), where 0.5 was allowed and predicting no change gives 0.70. A change of insulator was 0.69 eV off for electrons, against 0.64, and 0.87 for holes, against 0.92. Without silica, both were about twice as far off as predicting no change. Against internal photoemission, the conduction edges of insulators other than silica lay 0.5 eV too low on silicon, on average, and 0.5 eV too high on germanium. Barriers for holes were 0.7 eV too high on average, and Al₂O₃'s and HfO₂'s on silicon 0.9 to 2.3 eV too high. Nine of the alloy channels weren't compared, SiGe among them. The channel's gap, which the barrier for electrons subtracts, is unchecked, as are the density, the permittivity and the bonds.", "properties": {}}, "caveats": ["The potential feels no long-range field, and it sets where the ions near the interface end up, and so the interface's dipole. Melting eight pairs again in r²SCAN moved their mean barriers by up to 0.7 eV, and the standard errors leave that out.", "A stack has a gap if r²SCAN gives it over 0.3 eV at its one k-point. The others are averaged in, and the mean is unsound if they are the majority.", "By our own rule, a cell is partly crystallised if its cations' strongest Bragg peak is over half a perfect crystal's. Glassy ones have 0.15 to 0.4 of it, and some lie between.", "The hybrid's gaps of these glasses can miss those of real films by about 2 eV either way. Silica's is 9.9 eV against a measured 8.9 (Afanas'ev and Stesmans, 2000)."], "this_stack": {"electron_barrier_ev": 2.324, "hole_barrier_ev": 2.814, "r2scan_gap_at_one_k_point_ev": 1.164}, "mean_of_all_stacks": {"electron_barrier_ev": 2.352, "hole_barrier_ev": 2.785, "percent_with_a_gap": 90.0}, "partly_crystallised": false, "strongest_bragg_peak_of_the_cations": 0.199, "mean_atom_of_the_channel_faces": {"bonds_to_insulator_anions": 2.0, "bonds_to_insulator_cations": 0.0, "bonds_along_the_face": 0.0, "share_with_under_four_bonds": 0.062}, "largest_force_left_ev_angstrom": 0.113, "quench_ps": 13.8, "structure_from_learned_potential": {"lattice_angstrom": [[11.229, 0.0, 0.0], [0.0, 11.229, 0.0], [0.0, 0.0, 30.831]], "sites_fractional": [["Ge", 0.03, 0.9962, 0.4617], ["Ge", 0.2316, 0.2307, 0.4608], ["Ge", 0.0266, 0.5265, 0.4548], ["Ge", 0.2297, 0.7482, 0.4581], ["Ge", 0.541, 0.0062, 0.463], ["Ge", 0.7371, 0.2385, 0.443], ["Ge", 0.5299, 0.5058, 0.4581], ["Ge", 0.7434, 0.7212, 0.4524], ["Ge", 0.378, 0.1142, 0.417], ["Ge", 0.3738, 0.6206, 0.4171], ["Ge", 0.886, 0.1087, 0.4121], ["Ge", 0.8782, 0.6129, 0.4067], ["Si", 0.1332, 0.3751, 0.4122], ["Si", 0.1264, 0.8727, 0.4071], ["Si", 0.6244, 0.3801, 0.4031], ["Si", 0.6369, 0.8738, 0.4104], ["Si", 0.2519, 0.9997, 0.3663], ["Si", 0.2528, 0.4995, 0.3671], ["Si", 0.7535, 0.9975, 0.3649], ["Si", 0.7502, 0.4982, 0.3618], ["Ge", 0.0023, 0.252, 0.3671], ["Ge", 0.9986, 0.751, 0.364], ["Ge", 0.4934, 0.2462, 0.3659], ["Ge", 0.4988, 0.7507, 0.3682], ["Ge", 0.1264, 0.1236, 0.3187], ["Ge", 0.3736, 0.3764, 0.3187], ["Ge", 0.1264, 0.6236, 0.3187], ["Ge", 0.3736, 0.8764, 0.3187], ["Ge", 0.6264, 0.1236, 0.3187], ["Ge", 0.8736, 0.3764, 0.3187], ["Ge", 0.6264, 0.6236, 0.3187], ["Ge", 0.8736, 0.8764, 0.3187], ["Ge", 0.0014, 0.9986, 0.2721], ["Ge", 0.2486, 0.2514, 0.2721], ["Ge", 0.0014, 0.4986, 0.2721], ["Ge", 0.2486, 0.7514, 0.2721], ["Ge", 0.5014, 0.9986, 0.2721], ["Ge", 0.7486, 0.2514, 0.2721], ["Ge", 0.5014, 0.4986, 0.2721], ["Ge", 0.7486, 0.7514, 0.2721], ["Ge", 0.3736, 0.1236, 0.2266], ["Ge", 0.3736, 0.6236, 0.2266], ["Ge", 0.8736, 0.1236, 0.2266], ["Ge", 0.8736, 0.6236, 0.2266], ["Si", 0.1264, 0.3764, 0.2266], ["Si", 0.1264, 0.8764, 0.2266], ["Si", 0.6264, 0.3764, 0.2266], ["Si", 0.6264, 0.8764, 0.2266], ["Si", 0.2486, 0.9986, 0.1821], ["Si", 0.2486, 0.4986, 0.1821], ["Si", 0.7486, 0.9986, 0.1821], ["Si", 0.7486, 0.4986, 0.1821], ["Ge", 0.0014, 0.2514, 0.1821], ["Ge", 0.0014, 0.7514, 0.1821], ["Ge", 0.5014, 0.2514, 0.1821], ["Ge", 0.5014, 0.7514, 0.1821], ["Ge", 0.1264, 0.1236, 0.1366], ["Ge", 0.3736, 0.3764, 0.1366], ["Ge", 0.1264, 0.6236, 0.1366], ["Ge", 0.3736, 0.8764, 0.1366], ["Ge", 0.6264, 0.1236, 0.1366], ["Ge", 0.8736, 0.3764, 0.1366], ["Ge", 0.6264, 0.6236, 0.1366], ["Ge", 0.8736, 0.8764, 0.1366], ["Ge", 0.0043, 0.9962, 0.0903], ["Ge", 0.2525, 0.2503, 0.0865], ["Ge", 0.9951, 0.501, 0.0896], ["Ge", 0.2566, 0.7485, 0.0846], ["Ge", 0.4964, 0.999, 0.0878], ["Ge", 0.7516, 0.2558, 0.0902], ["Ge", 0.5053, 0.4949, 0.0876], ["Ge", 0.7484, 0.7522, 0.0876], ["Ge", 0.3754, 0.1206, 0.0361], ["Ge", 0.4025, 0.6245, 0.0342], ["Ge", 0.87, 0.1185, 0.0484], ["Ge", 0.8704, 0.6211, 0.0402], ["Si", 0.1144, 0.374, 0.0453], ["Si", 0.1348, 0.8909, 0.0414], ["Si", 0.6404, 0.3824, 0.0415], ["Si", 0.6162, 0.8721, 0.0427], ["Si", 0.2171, 0.0351, 0.9888], ["Si", 0.1952, 0.494, 0.9916], ["Si", 0.7394, 0.0078, 0.0048], ["Si", 0.7305, 0.5246, 0.9892], ["Ge", 0.9966, 0.2346, 0.0004], ["Ge", 0.0258, 0.7394, 0.0022], ["Ge", 0.5462, 0.2276, 0.9979], ["Ge", 0.5194, 0.7559, 0.9826], ["O", 0.7887, 0.9189, 0.5679], ["Sc", 0.6692, 0.5309, 0.6004], ["Sc", 0.935, 0.0624, 0.8444], ["Sc", 0.7152, 0.6345, 0.9017], ["O", 0.8223, 0.0506, 0.8986], ["O", 0.7635, 0.5586, 0.7027], ["O", 0.1355, 0.4476, 0.946], ["O", 0.9874, 0.6098, 0.8696], ["Sc", 0.3751, 0.1534, 0.6229], ["Sc", 0.3946, 0.4773, 0.5592], ["O", 0.2572, 0.2955, 0.5107], ["O", 0.1069, 0.6539, 0.4775], ["O", 0.2898, 0.0779, 0.835], ["O", 0.3527, 0.5534, 0.6204], ["O", 0.0863, 0.8638, 0.7643], ["Sc", 0.6372, 0.4271, 0.7086], ["O", 0.9458, 0.2651, 0.7055], ["O", 0.0073, 0.939, 0.5156], ["O", 0.1498, 0.6335, 0.9893], ["O", 0.2133, 0.4795, 0.7527], ["O", 0.9293, 0.4627, 0.7804], ["O", 0.539, 0.2998, 0.9466], ["O", 0.5017, 0.4136, 0.5038], ["O", 0.3334, 0.7857, 0.7558], ["Y", 0.6948, 0.2581, 0.6239], ["O", 0.6837, 0.3908, 0.564], ["Sc", 0.8909, 0.8851, 0.9197], ["O", 0.3034, 0.3334, 0.8144], ["O", 0.304, 0.2886, 0.9064], ["Sc", 0.1047, 0.6114, 0.9148], ["O", 0.2696, 0.8203, 0.5923], ["O", 0.8446, 0.4141, 0.6211], ["Sc", 0.1589, 0.2153, 0.8188], ["O", 0.9451, 0.2696, 0.9469], ["Sc", 0.7851, 0.5884, 0.7689], ["O", 0.1465, 0.2205, 0.6366], ["Sc", 0.3883, 0.6956, 0.8639], ["O", 0.2972, 0.846, 0.8534], ["O", 0.6767, 0.09, 0.7523], ["O", 0.007, 0.7566, 0.9445], ["O", 0.6385, 0.6987, 0.7746], ["O", 0.2638, 0.7325, 0.6744], ["O", 0.6182, 0.1492, 0.8613], ["O", 0.9773, 0.4898, 0.5075], ["O", 0.1438, 0.1012, 0.4745], ["O", 0.4962, 0.7525, 0.6749], ["Sc", 0.0209, 0.7596, 0.8204], ["Sc", 0.9981, 0.3249, 0.6458], ["O", 0.1734, 0.2406, 0.751], ["O", 0.762, 0.8917, 0.7092], ["O", 0.6475, 0.6395, 0.9731], ["Sc", 0.1951, 0.9777, 0.8799], ["O", 0.0911, 0.3719, 0.8528], ["O", 0.1296, 0.1516, 0.9787], ["O", 0.261, 0.0867, 0.577], ["O", 0.7495, 0.8096, 0.8945], ["Sc", 0.0708, 0.0645, 0.646], ["Y", 0.1672, 0.6757, 0.7344], ["Sc", 0.611, 0.269, 0.5272], ["O", 0.9069, 0.1526, 0.6292], ["O", 0.7538, 0.1635, 0.5582], ["O", 0.0698, 0.4088, 0.5832], ["O", 0.782, 0.6702, 0.5911], ["Sc", 0.1183, 0.2826, 0.913], ["Sc", 0.1985, 0.9374, 0.5508], ["O", 0.658, 0.4327, 0.776], ["Y", 0.8893, 0.3518, 0.5469], ["Sc", 0.0438, 0.3802, 0.7378], ["Sc", 0.3353, 0.3312, 0.7491], ["Sc", 0.4014, 0.4158, 0.655], ["Sc", 0.1366, 0.8005, 0.6359], ["O", 0.8084, 0.759, 0.5027], ["O", 0.792, 0.971, 0.8159], ["O", 0.4096, 0.5896, 0.8111], ["Sc", 0.9173, 0.4463, 0.8431], ["O", 0.2649, 0.8487, 0.4989], ["O", 0.0091, 0.1983, 0.5468], ["O", 0.485, 0.2251, 0.7772], ["O", 0.579, 0.4262, 0.6429], ["O", 0.3472, 0.3268, 0.5979], ["O", 0.511, 0.3906, 0.8668], ["Sc", 0.6025, 0.9027, 0.6671], ["O", 0.6228, 0.6322, 0.4773], ["O", 0.2702, 0.5583, 0.5326], ["O", 0.618, 0.1506, 0.4708], ["O", 0.0896, 0.1351, 0.8776], ["O", 0.3203, 0.0283, 0.7463], ["O", 0.3421, 0.5013, 0.9893], ["Sc", 0.9335, 0.8472, 0.7263], ["Sc", 0.3474, 0.8931, 0.6987], ["Sc", 0.2333, 0.5018, 0.8212], ["O", 0.7544, 0.5479, 0.8454], ["O", 0.6839, 0.2645, 0.6958], ["O", 0.547, 0.6309, 0.8838], ["Sc", 0.6759, 0.969, 0.8632], ["O", 0.5644, 0.9451, 0.5152], ["O", 0.4471, 0.0198, 0.6627], ["Sc", 0.575, 0.5189, 0.8293], ["O", 0.5235, 0.9239, 0.7317], ["O", 0.8955, 0.7286, 0.7755], ["O", 0.2716, 0.5788, 0.8874], ["O", 0.7698, 0.4751, 0.9416], ["Sc", 0.3737, 0.9267, 0.7988], ["O", 0.0215, 0.9037, 0.8664], ["O", 0.4544, 0.4734, 0.7177], ["O", 0.5308, 0.6179, 0.5724], ["O", 0.0333, 0.6865, 0.5911], ["O", 0.1903, 0.9592, 0.675], ["O", 0.0408, 0.4754, 0.682], ["O", 0.9846, 0.0141, 0.7041], ["Y", 0.8134, 0.1078, 0.6983], ["Y", 0.6823, 0.2375, 0.7969], ["Sc", 0.1083, 0.5585, 0.551], ["O", 0.8313, 0.2789, 0.8494], ["Sc", 0.9111, 0.797, 0.5572], ["O", 0.3948, 0.2484, 0.6874], ["Sc", 0.4057, 0.7204, 0.6189], ["O", 0.1497, 0.6534, 0.8059], ["O", 0.0401, 0.9385, 0.598], ["O", 0.5609, 0.8624, 0.6013], ["Sc", 0.6321, 0.0202, 0.5788], ["Y", 0.477, 0.6636, 0.7403], ["O", 0.7696, 0.3215, 0.4894], ["O", 0.8309, 0.9264, 0.9778], ["Y", 0.9098, 0.5926, 0.6514], ["O", 0.5424, 0.9176, 0.8225], ["Sc", 0.4939, 0.1124, 0.7237], ["Sc", 0.1323, 0.0388, 0.7432], ["Y", 0.4289, 0.2152, 0.8505], ["Sc", 0.4134, 0.4146, 0.9213], ["Y", 0.7506, 0.2348, 0.9126], ["Sc", 0.6685, 0.8998, 0.7687], ["O", 0.6834, 0.0563, 0.6425], ["O", 0.2467, 0.9771, 0.9425], ["O", 0.6652, 0.1165, 0.9776], ["O", 0.0334, 0.1025, 0.7938], ["Sc", 0.9061, 0.0677, 0.5681], ["O", 0.533, 0.1763, 0.5824], ["Sc", 0.1769, 0.2574, 0.5687], ["Y", 0.6367, 0.7659, 0.5459], ["O", 0.0127, 0.7373, 0.6849]]}, "structure_after_r2scan": {"lattice_angstrom": [[11.229, 0.0, 0.0], [0.0, 11.229, 0.0], [0.0, 0.0, 30.831]], "sites_fractional": [["Ge", 0.027, 0.9973, 0.4614], ["Ge", 0.2277, 0.2312, 0.4609], ["Ge", 0.0222, 0.5238, 0.4544], ["Ge", 0.2243, 0.7456, 0.4585], ["Ge", 0.5386, 0.0075, 0.4618], ["Ge", 0.7334, 0.2397, 0.4437], ["Ge", 0.5265, 0.5061, 0.4578], ["Ge", 0.74, 0.7206, 0.4531], ["Ge", 0.3748, 0.1143, 0.4178], ["Ge", 0.371, 0.6202, 0.4177], ["Ge", 0.8825, 0.1106, 0.4133], ["Ge", 0.8746, 0.6129, 0.4071], ["Si", 0.1308, 0.3745, 0.4122], ["Si", 0.1249, 0.8718, 0.4077], ["Si", 0.6231, 0.3797, 0.4032], ["Si", 0.6361, 0.8739, 0.4109], ["Si", 0.2503, 0.9991, 0.3662], ["Si", 0.2518, 0.4987, 0.3668], ["Si", 0.7533, 0.9971, 0.365], ["Si", 0.749, 0.4973, 0.3614], ["Ge", 0.0008, 0.2514, 0.3668], ["Ge", 0.9977, 0.7505, 0.3638], ["Ge", 0.4923, 0.2449, 0.3657], ["Ge", 0.4981, 0.7496, 0.3682], ["Ge", 0.1264, 0.1236, 0.3187], ["Ge", 0.3736, 0.3764, 0.3187], ["Ge", 0.1264, 0.6236, 0.3187], ["Ge", 0.3736, 0.8764, 0.3187], ["Ge", 0.6264, 0.1236, 0.3187], ["Ge", 0.8736, 0.3764, 0.3187], ["Ge", 0.6264, 0.6236, 0.3187], ["Ge", 0.8736, 0.8764, 0.3187], ["Ge", 0.0014, 0.9986, 0.2721], ["Ge", 0.2486, 0.2514, 0.2721], ["Ge", 0.0014, 0.4986, 0.2721], ["Ge", 0.2486, 0.7514, 0.2721], ["Ge", 0.5014, 0.9986, 0.2721], ["Ge", 0.7486, 0.2514, 0.2721], ["Ge", 0.5014, 0.4986, 0.2721], ["Ge", 0.7486, 0.7514, 0.2721], ["Ge", 0.3736, 0.1236, 0.2266], ["Ge", 0.3736, 0.6236, 0.2266], ["Ge", 0.8736, 0.1236, 0.2266], ["Ge", 0.8736, 0.6236, 0.2266], ["Si", 0.1264, 0.3764, 0.2266], ["Si", 0.1264, 0.8764, 0.2266], ["Si", 0.6264, 0.3764, 0.2266], ["Si", 0.6264, 0.8764, 0.2266], ["Si", 0.2486, 0.9986, 0.1821], ["Si", 0.2486, 0.4986, 0.1821], ["Si", 0.7486, 0.9986, 0.1821], ["Si", 0.7486, 0.4986, 0.1821], ["Ge", 0.0014, 0.2514, 0.1821], ["Ge", 0.0014, 0.7514, 0.1821], ["Ge", 0.5014, 0.2514, 0.1821], ["Ge", 0.5014, 0.7514, 0.1821], ["Ge", 0.1264, 0.1236, 0.1366], ["Ge", 0.3736, 0.3764, 0.1366], ["Ge", 0.1264, 0.6236, 0.1366], ["Ge", 0.3736, 0.8764, 0.1366], ["Ge", 0.6264, 0.1236, 0.1366], ["Ge", 0.8736, 0.3764, 0.1366], ["Ge", 0.6264, 0.6236, 0.1366], ["Ge", 0.8736, 0.8764, 0.1366], ["Ge", 0.003, 0.9979, 0.0911], ["Ge", 0.2523, 0.2497, 0.0875], ["Ge", 0.9927, 0.5033, 0.0899], ["Ge", 0.2546, 0.7498, 0.0848], ["Ge", 0.4954, 0.9984, 0.0882], ["Ge", 0.7505, 0.2567, 0.0909], ["Ge", 0.5014, 0.4975, 0.0884], ["Ge", 0.7482, 0.7519, 0.0878], ["Ge", 0.3725, 0.1193, 0.0365], ["Ge", 0.4036, 0.6321, 0.0358], ["Ge", 0.8693, 0.1205, 0.049], ["Ge", 0.8663, 0.6197, 0.0384], ["Si", 0.1148, 0.3754, 0.0475], ["Si", 0.1315, 0.8917, 0.042], ["Si", 0.6345, 0.3818, 0.0431], ["Si", 0.6162, 0.8717, 0.0439], ["Si", 0.2138, 0.0349, 0.9903], ["Si", 0.1936, 0.4997, 0.9947], ["Si", 0.7362, 0.0097, 0.0064], ["Si", 0.722, 0.5164, 0.9892], ["Ge", 0.9977, 0.2378, 0.0026], ["Ge", 0.0202, 0.7447, 0.003], ["Ge", 0.5399, 0.2297, 0.9998], ["Ge", 0.5244, 0.7538, 0.9828], ["O", 0.7779, 0.9208, 0.5678], ["Sc", 0.6594, 0.5333, 0.6007], ["Sc", 0.9219, 0.0929, 0.8482], ["Sc", 0.7256, 0.6348, 0.8981], ["O", 0.8128, 0.0568, 0.9016], ["O", 0.7605, 0.5595, 0.7041], ["O", 0.1398, 0.4498, 0.9491], ["O", 0.944, 0.5806, 0.8895], ["Sc", 0.3634, 0.1554, 0.6229], ["Sc", 0.3873, 0.4783, 0.5602], ["O", 0.2509, 0.296, 0.5112], ["O", 0.1009, 0.6516, 0.4768], ["O", 0.2829, 0.0839, 0.8363], ["O", 0.3478, 0.5561, 0.6214], ["O", 0.0689, 0.87, 0.7636], ["Sc", 0.6331, 0.4302, 0.7106], ["O", 0.9453, 0.2606, 0.7064], ["O", 0.9997, 0.9416, 0.5152], ["O", 0.1418, 0.6362, 0.9914], ["O", 0.2029, 0.4903, 0.7552], ["O", 0.9255, 0.4671, 0.7818], ["O", 0.5289, 0.3002, 0.9485], ["O", 0.494, 0.4164, 0.5038], ["O", 0.313, 0.7887, 0.7585], ["Y", 0.6818, 0.2625, 0.6234], ["O", 0.6704, 0.393, 0.5643], ["Sc", 0.8875, 0.8933, 0.9197], ["O", 0.2947, 0.3432, 0.8163], ["O", 0.2972, 0.2913, 0.9077], ["Sc", 0.0922, 0.6119, 0.9179], ["O", 0.259, 0.8206, 0.594], ["O", 0.8359, 0.4145, 0.6204], ["Sc", 0.1552, 0.2213, 0.8207], ["O", 0.9443, 0.2722, 0.9498], ["Sc", 0.7801, 0.5878, 0.7708], ["O", 0.1369, 0.2182, 0.6363], ["Sc", 0.3842, 0.6992, 0.8663], ["O", 0.2926, 0.8511, 0.8544], ["O", 0.6533, 0.0967, 0.7479], ["O", 0.0072, 0.7671, 0.9456], ["O", 0.6146, 0.6622, 0.7776], ["O", 0.2463, 0.7302, 0.6778], ["O", 0.609, 0.1573, 0.8652], ["O", 0.9727, 0.4854, 0.5069], ["O", 0.1393, 0.1026, 0.4752], ["O", 0.4776, 0.7605, 0.6762], ["Sc", 0.0049, 0.7917, 0.8169], ["Sc", 0.9895, 0.3232, 0.6463], ["O", 0.1673, 0.2472, 0.7529], ["O", 0.7442, 0.8992, 0.7095], ["O", 0.6496, 0.6367, 0.9725], ["Sc", 0.1874, 0.9833, 0.8806], ["O", 0.0858, 0.3789, 0.8549], ["O", 0.1275, 0.1516, 0.982], ["O", 0.2495, 0.0862, 0.5778], ["O", 0.7544, 0.8131, 0.8907], ["Sc", 0.0593, 0.0622, 0.6447], ["Y", 0.1487, 0.6791, 0.7374], ["Sc", 0.6011, 0.2709, 0.5266], ["O", 0.8966, 0.1527, 0.629], ["O", 0.7441, 0.1654, 0.5584], ["O", 0.0617, 0.4092, 0.5837], ["O", 0.7725, 0.6731, 0.592], ["Sc", 0.1137, 0.2906, 0.9147], ["Sc", 0.1874, 0.9362, 0.5512], ["O", 0.6549, 0.418, 0.7775], ["Y", 0.8797, 0.3537, 0.5475], ["Sc", 0.0356, 0.3827, 0.7386], ["Sc", 0.328, 0.3415, 0.7517], ["Sc", 0.3935, 0.4187, 0.6564], ["Sc", 0.1254, 0.7974, 0.637], ["O", 0.8024, 0.7556, 0.5041], ["O", 0.7753, 0.01, 0.8156], ["O", 0.3917, 0.596, 0.8133], ["Sc", 0.9104, 0.4442, 0.8455], ["O", 0.2544, 0.8441, 0.5006], ["O", 0.9997, 0.1999, 0.547], ["O", 0.4719, 0.2261, 0.7796], ["O", 0.5706, 0.4319, 0.6444], ["O", 0.3385, 0.3285, 0.5994], ["O", 0.4989, 0.4006, 0.8685], ["Sc", 0.5849, 0.9091, 0.6675], ["O", 0.6168, 0.6333, 0.4772], ["O", 0.2622, 0.5596, 0.5344], ["O", 0.6124, 0.1523, 0.4705], ["O", 0.0845, 0.1436, 0.8793], ["O", 0.3018, 0.031, 0.7471], ["O", 0.3399, 0.5118, 0.993], ["Sc", 0.9153, 0.8507, 0.7243], ["Sc", 0.3292, 0.8924, 0.7001], ["Sc", 0.221, 0.5113, 0.8238], ["O", 0.7485, 0.5457, 0.8425], ["O", 0.6904, 0.2751, 0.6939], ["O", 0.5512, 0.6418, 0.8812], ["Sc", 0.6695, 0.9779, 0.8653], ["O", 0.556, 0.9468, 0.5145], ["O", 0.4324, 0.0211, 0.6646], ["Sc", 0.567, 0.528, 0.8265], ["O", 0.5033, 0.9234, 0.736], ["O", 0.8678, 0.7476, 0.7774], ["O", 0.2625, 0.5844, 0.8893], ["O", 0.7505, 0.4526, 0.9432], ["Sc", 0.3656, 0.931, 0.7995], ["O", 0.0118, 0.9165, 0.8672], ["O", 0.4444, 0.4743, 0.7198], ["O", 0.5221, 0.6219, 0.5727], ["O", 0.0231, 0.6847, 0.592], ["O", 0.176, 0.9575, 0.6745], ["O", 0.0318, 0.4738, 0.6822], ["O", 0.9709, 0.0154, 0.7035], ["Y", 0.8013, 0.1114, 0.6962], ["Y", 0.6732, 0.2302, 0.7986], ["Sc", 0.0993, 0.5586, 0.551], ["O", 0.8325, 0.2723, 0.8523], ["Sc", 0.9012, 0.797, 0.559], ["O", 0.3847, 0.2512, 0.6888], ["Sc", 0.3998, 0.7239, 0.6179], ["O", 0.1114, 0.6556, 0.8127], ["O", 0.0273, 0.9352, 0.5976], ["O", 0.5506, 0.8639, 0.6018], ["Sc", 0.6219, 0.0229, 0.5783], ["Y", 0.4555, 0.6647, 0.7408], ["O", 0.7601, 0.3232, 0.4905], ["O", 0.8236, 0.9269, 0.9785], ["Y", 0.901, 0.5903, 0.6512], ["O", 0.5378, 0.9253, 0.8238], ["Sc", 0.4682, 0.1145, 0.7254], ["Sc", 0.1155, 0.0535, 0.7432], ["Y", 0.4212, 0.2228, 0.8525], ["Sc", 0.4057, 0.4197, 0.9222], ["Y", 0.7381, 0.2439, 0.9167], ["Sc", 0.656, 0.9241, 0.769], ["O", 0.6687, 0.0603, 0.6421], ["O", 0.2408, 0.9795, 0.9434], ["O", 0.6605, 0.1202, 0.9805], ["O", 0.0262, 0.1094, 0.7961], ["Sc", 0.8955, 0.0689, 0.5671], ["O", 0.5216, 0.1778, 0.5818], ["Sc", 0.1662, 0.2585, 0.5682], ["Y", 0.6286, 0.7687, 0.5453], ["O", 0.9975, 0.7362, 0.686]]}, "definitions": "The barrier for holes is the channel's valence edge less the insulator's, and that for electrons is the insulator's conduction edge less the channel's. By our own rule, the glass's valence edge passes over one filled level for every 20 anions, which in oxides usually puts it 0.2 to 0.7 eV under the highest, and with nitrogen can put it further. Its conduction edge passes over up to as many empty levels that are spread over fewer than ten atoms.", "run_times": ["r²SCAN and HSE06 on the channel's crystal in our DFT code (8 atoms): 227 s on 16 vCPUs (AMD EPYC).", "melt, quench and vibrations of the glass with PET-MAD, 6 runs (100 atoms): 1,062 to 2,041 s each on 4 vCPUs (AMD EPYC, Intel Xeon).", "r²SCAN relaxation of the glass in our DFT code, 6 runs (100 atoms): 71 to 405 s each on 16 vCPUs (AMD EPYC, Intel Xeon).", "levels of the glass in our DFT code, once with HSE06 and twice with dielectric-dependent PBE0, 6 runs (100 atoms): 217 to 459 s each on 16 vCPUs (AMD EPYC, Intel Xeon).", "melt and quench of the insulator on the channel with PET-MAD, 10 runs (229 atoms): 816 to 1,332 s each on 16 vCPUs (AMD EPYC, Intel Xeon).", "r²SCAN relaxation of the stack in our DFT code, 10 runs (229 atoms): 188 to 735 s each on 16 vCPUs (AMD EPYC, Intel Xeon)."]}